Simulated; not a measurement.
{"reaction": "AsMe2(OiPr) → AsMe2 + OiPr", "what": "Loss of OiPr from isopropoxydimethylarsine as a radical, in the gas", "ligands": {"Me": "methyl", "OiPr": "isopropoxo"}, "about": "Each species is calculated as one uncharged molecule in vacuum, in its lowest form found, whatever its form in a real solid, liquid or vapour. Molecules are chosen to fill series, and some have never been made.", "series": ["Loss of OiPr from MMe2(OiPr) as a radical, in the gas", "Loss of X from AsMe2X as a radical, in the gas", "Loss of OiPr from As(OiPr)Z2 as a radical, in the gas"], "method": {"program": "The DFT code, in Gaussian basis sets, with all electrons and scalar relativity (X2C).", "structures": "Shapes, conformers and spins were searched with the learned potential OrbMol-v2. The lowest few of each spin were then relaxed in PBE0-D3(BJ), which also gave the harmonic vibrations. That used x2c-TZVPPall on C and H, and the energies' basis on other atoms.", "energies": "Single points on those structures, each with a search for lower electronic states, in x2c-TZVPPall (quadruple zeta from K on) with added diffuse functions, and with no counterpoise correction. Open shells are unrestricted, and so is a singlet where that lowers it. Each species has the spin that is lowest in ωB97M-V, which is the main method. ωB97M(2) is a double hybrid.", "CCSD(T)": "On restricted Hartree–Fock orbitals, in x2c-TZVPPall, plus MP2's change on going to x2c-QZVPPall with added diffuse functions. Hf to Hg instead have cc-pwCVTZ-PP and cc-pwCVQZ-PP, with core potentials. The valence is correlated, with any shells just under it, and the rest is frozen. It isn't extrapolated to a complete basis.", "thermal_terms": "An ideal gas at 1 bar, of rigid rotors with PBE0-D3(BJ)'s unscaled harmonic vibrations. The entropy of modes under about 100 cm⁻¹ is damped by Grimme's formula. Only one conformer counts, so entropies and free energies of floppy molecules are rough. All the methods share these terms, and the spin–orbit shift.", "charges_and_bond_orders": "Intrinsic charges and spin populations come from the DFT code's own form of intrinsic atomic orbitals, and bond orders are Wiberg–Mayer indices in similar orbitals.", "spin_orbit_coupling": "Only degenerate radicals' first-order lowering is counted, from their PBE0 orbitals, or for a free atom from the DFT code's built-in PBE atom."}, "check_against_measurements": "This reaction counts as unchecked, as the check had too few cases like it. On 36 measured main-group bond enthalpies (nearly all to H, halogens or alkyls, and none of them to Ga or In), ωB97M-V is off by a mean of 10 kJ/mol (3.1%), and passes the marks that were set beforehand.", "check_of_the_search": "Of 139 random reactions that were searched again, with 2.5 times the effort and other random starts, 0 of 263 species and 2 of 32 saddles came out over 4 kJ/mol lower. The largest fall in a barrier was 41 kJ/mol (13%). The reaction enthalpies moved by a mean of 0.1 kJ/mol (0.04%). That leaves out 1 whose repeat hadn't ended.", "products_less_reactants": {"enthalpy_at_298_K_kJ_per_mol": {"ωB97M-V": 303.1, "PBE0-D3(BJ)": 290.1, "r²SCAN-D4": 285.1, "ωB97M(2)": 315.9, "CCSD(T)": 311.6}, "agreement": "The 5 values agree on its sign. They span 31 kJ/mol, or 10% of ωB97M-V's.", "its_parts_kJ_per_mol": {"ωB97M-V electronic energy": 314.5, "spin–orbit shift": 0.0, "PBE0-D3(BJ) zero-point energy": -12.9, "heating to 298 K": 1.4}, "PBE0-D3(BJ)_entropy_at_298_K_J_per_mol_K": 181, "ωB97M-V_Gibbs_energy_at_1_bar_kJ_per_mol": {"298 K": 249, "500 K": 211, "700 K": 173}, "D3(BJ)_dispersion's_part_of_PBE0's_value_kJ_per_mol": 12.6}, "the_broken_bond_in_PBE0-D3(BJ)": {"ligand": "OiPr", "distances_Å": {"As–O": 1.805}, "bond_order": 0.8, "relaxed_force_constant_N_per_m": 326, "ligand's_intrinsic_charge_e": -0.42, "ligand's_Bader_charge_e": -0.61, "electronic_energy_to_part_the_unrelaxed_fragments_kJ_per_mol": 307, "their_relaxation_afterwards_kJ_per_mol": {"the rest": -1, "the ligand": -6}}, "ceilings_on_the_rate": {"method": "A rough ceiling, as no path was searched: the equilibrium constant, times the rate at which the two products would rejoin if every collision of hard spheres 5 Å across did so, and at most kT/h. A barrier to rejoining, a change of spin or the need to line up makes the real rate lower, perhaps by powers of ten. It's the forward rate alone, in the high-pressure limit, so a small molecule at a reactor's pressure can be far slower, and a surface far faster. The rates aren't checked against measurements, and an error of 10 kJ/mol changes one 8-fold at 300 °C. The methods share their entropies, whose error can be tenfold too, and isn't in the spread.", "200 °C": {"log10_of_the_rate_per_s": {"ωB97M-V": -14.0, "PBE0-D3(BJ)": -12.6, "r²SCAN-D4": -12.0, "ωB97M(2)": -15.4, "CCSD(T)": -15.0}, "spread_across_methods_in_powers_of_ten": 3.4, "in_ωB97M-V": {"set_by": "the products' parting", "ΔH_kJ_per_mol": 302, "log10_of_the_prefactor_of_exp(−ΔH/RT)_per_s": 19.3}}, "300 °C": {"log10_of_the_rate_per_s": {"ωB97M-V": -8.2, "PBE0-D3(BJ)": -7.0, "r²SCAN-D4": -6.6, "ωB97M(2)": -9.4, "CCSD(T)": -9.0}, "spread_across_methods_in_powers_of_ten": 2.8, "in_ωB97M-V": {"set_by": "the products' parting", "ΔH_kJ_per_mol": 301, "log10_of_the_prefactor_of_exp(−ΔH/RT)_per_s": 19.2}}, "400 °C": {"log10_of_the_rate_per_s": {"ωB97M-V": -4.1, "PBE0-D3(BJ)": -3.1, "r²SCAN-D4": -2.7, "ωB97M(2)": -5.1, "CCSD(T)": -4.8}, "spread_across_methods_in_powers_of_ten": 2.4, "in_ωB97M-V": {"set_by": "the products' parting", "ΔH_kJ_per_mol": 299, "log10_of_the_prefactor_of_exp(−ΔH/RT)_per_s": 19.1}}}, "species": [{"species": "AsMe2(OiPr)", "name": "isopropoxydimethylarsine", "formula": "C5H13AsO", "spin": "singlet", "starts_relaxed": {"by the learned potential": 32, "by DFT, until clearly higher": 3}, "in_PBE0-D3(BJ)": {"bonds_to_the_centre": [{"ligand": "Me", "count": 2, "distances_Å": {"As–C": 1.949}, "bond_order": 0.97, "relaxed_force_constant_N_per_m": 255, "ligand's_intrinsic_charge_e": -0.18}, {"ligand": "OiPr", "count": 1, "distances_Å": {"As–O": 1.805}, "bond_order": 0.8, "relaxed_force_constant_N_per_m": 326, "ligand's_intrinsic_charge_e": -0.42}], "angles_degrees": {"C–As–C": [96], "C–As–O": [94, 98]}, "centre's_charge_e": {"intrinsic": 0.79, "Bader": 1.19}, "dipole_moment_D": 0.58, "highest_filled_level_eV": -6.72, "orbital_gap_eV": 6.58, "zero_point_energy_kJ_per_mol": 451.4, "entropy_at_298_K_J_per_mol_K": 427, "strongest_harmonic_infrared_bands_[cm⁻¹,km/mol]": [[671, 48], [1000, 91], [1158, 66], [1168, 60], [3133, 68]], "atoms_Å": "As 0.000 0.000 0.000; C -1.695 -0.761 -0.589; H -1.967 -0.336 -1.555; H -2.467 -0.531 0.148; H -1.596 -1.842 -0.677; C -0.544 1.874 -0.159; H -1.300 2.092 0.597; H 0.317 2.521 0.006; H -0.953 2.053 -1.153; C 2.554 -0.861 -3.009; C 2.193 -0.350 -1.632; C 2.921 0.938 -1.293; O 0.786 -0.162 -1.617; H 2.017 -1.785 -3.226; H 2.286 -0.122 -3.766; H 3.626 -1.056 -3.079; H 2.465 -1.112 -0.887; H 4.003 0.797 -1.336; H 2.643 1.722 -2.000; H 2.669 1.277 -0.285"}}, {"species": "AsMe2", "name": "dimethylarsenic", "formula": "C2H6As", "spin": "doublet", "⟨S²⟩_in_ωB97M-V": 0.753, "starts_relaxed": {"by the learned potential": 16, "by DFT, until clearly higher": 1}, "in_PBE0-D3(BJ)": {"bonds_to_the_centre": [{"ligand": "Me", "count": 2, "distances_Å": {"As–C": 1.963}, "bond_order": 1.01, "relaxed_force_constant_N_per_m": 243, "ligand's_intrinsic_charge_e": -0.17}], "angles_degrees": {"C–As–C": [96]}, "centre's_charge_e": {"intrinsic": 0.34, "Bader": 0.58}, "centre's_intrinsic_spin_population": 0.99, "dipole_moment_D": 1.13, "highest_filled_level_eV": -5.79, "orbital_gap_eV": 3.56, "zero_point_energy_kJ_per_mol": 190.6, "entropy_at_298_K_J_per_mol_K": 309, "strongest_harmonic_infrared_bands_[cm⁻¹,km/mol]": [[589, 31], [912, 22], [1459, 19], [3046, 22], [3156, 14]], "atoms_Å": "As 0.000 0.000 0.000; C 1.621 -0.310 -1.063; H 2.457 0.257 -0.650; H 1.878 -1.371 -1.050; H 1.450 0.003 -2.092; C 0.733 -0.680 1.690; H -0.020 -0.608 2.472; H 1.035 -1.723 1.577; H 1.607 -0.094 1.979"}}, {"species": "OiPr", "name": "isopropoxyl radical", "formula": "C3H7O", "smiles": "CC(C)[O]", "spin": "doublet", "⟨S²⟩_in_ωB97M-V": 0.754}], "run_times": ["search over shapes, conformers and spins, with the learned potential OrbMol-v2, 3 runs (9 to 20 atoms): 14 to 243 s each on 4 vCPUs (AMD EPYC, Intel Xeon).", "PBE0-D3(BJ) relaxations and vibrations, in the DFT code (20 atoms): 270 s on 8 vCPUs (AMD EPYC).", "single points in four functionals, with PBE0's charges and bond orders, in the DFT code (20 atoms): 103 s on 8 vCPUs (AMD EPYC).", "PBE0-D3(BJ) relaxations and vibrations, in the DFT code, 2 runs (9 to 11 atoms): 35 to 40 s each on 4 vCPUs (AMD EPYC).", "single points in four functionals, with PBE0's charges and bond orders, in the DFT code, 2 runs (9 to 11 atoms): 40 to 49 s each on 4 vCPUs (AMD EPYC).", "CCSD(T) in a triple-zeta basis, and MP2 in a quadruple-zeta one, in the DFT code (20 atoms): 371 s on 16 vCPUs (AMD EPYC).", "CCSD(T) in a triple-zeta basis, and MP2 in a quadruple-zeta one, in the DFT code, 2 runs (9 to 11 atoms): 69 to 95 s each on 8 vCPUs (AMD EPYC).", "PBE0-D3(BJ) single points of the two unrelaxed fragments, in the DFT code (11 atoms): 7 s on 4 vCPUs (AMD EPYC)."]}